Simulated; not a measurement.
{"formula": "C10H8CoN6O4S2", "space_group": "P-1", "property": "magnetic ordering temperature, exchange couplings and magnons", "method": {"name": "r²SCAN+rVV10 fit to collinear orders' energies, with a classical Monte Carlo", "program": "The DFT code and UppASD 6.0.2", "known_error": "On insulators in our tests, it came within a quarter of the measured ordering temperature for 8 of 17, and was mostly too high."}, "notes": ["The couplings are from the energies of collinear orders, with the relaxed crystal held. 14 runs were made, in cells of up to 62 atoms. The k-meshes have 30 to 36 points.", "The Curie–Weiss temperature is much rougher than an ordering temperature, and can have the wrong sign where couplings compete.", "A coupling's neighbours are the number of such pairs that an atom of its first site has, on average.", "With the same couplings, quantum spins S would have mean-field and Curie–Weiss temperatures (S + 1)/S times as large as these classical ones.", "The remaining notes are on the crystal's structure and ground state.", "Without a U, the gap in r²SCAN+rVV10 of a compound with moments on an open d shell can be several times too narrow.", "r²SCAN+rVV10 can choose the wrong magnetic order, or give one to a crystal that really has none."], "caution": "Some of these results are doubtful; see the notes after them.", "values": {"neel_temperature_K": 25, "mean_field_temperature_K": 58, "curie_weiss_temperature_K": -58, "model_keeps_the_order": true, "magnon_bandwidth_meV": 10, "mean_spins_with_what_they_induce_μB": {"Co": 3.0}, "chief_couplings": [{"pair": "Co–Co", "distance_Å": 6.83, "neighbours": 2, "spins": "opposed", "J_meV": -0.03}, {"pair": "Co–Co", "distance_Å": 6.99, "neighbours": 2, "spins": "parallel", "J_meV": 0.03}, {"pair": "Co–Co", "distance_Å": 8.0, "neighbours": 2, "spins": "opposed", "J_meV": -6.11}, {"pair": "Co–Co", "distance_Å": 8.46, "neighbours": 2, "spins": "opposed", "J_meV": -1.38}]}, "structure": {"cell": {"a": 6.831, "b": 6.985, "c": 7.998, "alpha": 83.85, "beta": 65.76, "gamma": 75.52}, "sites": [["Co", "1a", 0, 0, 0], ["C", "2i", 0.1689, 0.2953, 0.6756], ["C", "2i", 0.1898, 0.9072, 0.5187], ["C", "2i", 0.1962, 1.0053, 0.3597], ["C", "2i", 0.3402, 0.5448, 0.9332], ["C", "2i", 0.4261, 0.3526, 0.9655], ["O", "2i", 0.0121, 0.181, 0.1867], ["O", "2i", 0.3375, 0.8769, 0.9367], ["N", "2i", 0.0064, 0.0957, 0.3411], ["N", "2i", 0.0874, 0.2102, 0.8132], ["N", "2i", 0.4145, 0.6924, 0.9681], ["H", "2i", 0.2159, 0.5877, 0.8771], ["H", "2i", 0.3361, 0.8318, 0.5414], ["H", "2i", 0.3479, 0.0172, 0.2449], ["H", "2i", 0.3681, 0.2308, 0.9436], ["S", "2i", 0.2848, 0.4081, 0.4873]], "relaxed_in": "r²SCAN+rVV10", "starting_structure": "a measured one from the Crystallography Open Database"}, "ground_state": {"method": "r²SCAN+rVV10", "program": "dft", "energy_above_hull_meV_per_atom": 480, "magnetic_order": "antiferromagnetic"}, "notes_on_the_results": {"notes": ["They are fitted to E = −Σ J e·e over pairs of unit vectors, so a positive J favours parallel spins. There are 5 couplings, out to 8.5 Å, which take in those of longer bonds. Of the couplings, 1 is too small to tell from none, and taken as none. The fit misses the energies by 0.02 meV per spin, where those energies span 15 meV per spin.", "All of one atom's couplings add up to: Co +15.1 meV. In such a sum each counts as positive where it favours this order. In the model, parallel spins lie 15 meV per spin above this order, with the structure held.", "In the model this order is stable against every small turn, so no spiral, canting or other order lies lower.", "In one direction its order has next to no stiffness, since its layers or chains are hardly coupled or since couplings cancel, and a lone layer or chain of such spins never quite orders. So the Monte Carlo's figure is only an estimate: the temperature at which the order spreads across the finite sample that was simulated, or across one of its layers. Whether and where the real crystal orders would depend on its anisotropy and on quantum fluctuations, which are left out.", "The magnons are from linear spin-wave theory without anisotropy, and long waves travel at 11 km/s in the fastest direction and 0.72 in the slowest. But the long waves depend too much on distant couplings for that to be given as a value."]}, "run_times": {"this_property": ["r²SCAN+rVV10 single point, 14 runs (62 atoms, spin-polarised): from 32 s (32 k-points) to 58 s (36 k-points) on 16 vCPUs (AMD EPYC), summing to 9.6 min.", "UppASD, classical Heisenberg Monte Carlo temperature scan with the model's ground state and spin waves (2 spins and 8 couplings per cell, supercells of some thousands of spins): 23 s on 16 vCPUs (AMD EPYC).", "Together these used 2.6 vCPU-hours."]}}